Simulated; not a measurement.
{"formula": "ZnAs2", "space_group": "P4_32_12", "property": "point defect", "of": {"defect": "P on As's site", "site": ["As", "8b", 0.004, 0.9796, 0.8736]}, "method": {"name": "r²SCAN supercell at one k-point, searched from several starting structures in PBEsol, corrected for its size, and set against HSE06's band edges", "program": "VASP 6.6.1, with our DFT code for the band edges and the permittivity, and pydefect 0.10.1 for the correction"}, "notes": ["An electron that might trap itself beside it wasn't sought. Only the nearest neighbours are listed, so longer bonds may be left out.", "The remaining notes are on the crystal's structure and ground state.", "The gap in r²SCAN is typically 20 to 30% too narrow, by our tests."], "caution": "Some of these results are doubtful; see the notes after them.", "structure": {"cell": {"a": 5.378, "c": 19.338}, "sites": [["Zn", "8b", 0.14, 0.3498, 0.1983], ["As", "8b", 0.004, 0.9796, 0.8736], ["As", "8b", 0.1728, 0.6886, 0.4455]], "relaxed_in": "r²SCAN", "starting_structure": "a guess, made by putting other elements into another crystal's structure, and relaxing or resizing it with learned potentials"}, "values": {"host_band_gap_eV": 1.73, "stable_charges": [0], "transition_levels": [], "formation_energy_with_fermi_level_at_valence_band_top_eV": {"0": 0.1}, "formation_energy_with_fermi_level_in_mid_gap_eV": 0.1, "growth_for_these_energies": {"favours_the_defect": "most", "chemical_potentials_from_elements_at_0_K_eV": {"P": -0.17, "As": 0.0}, "in_equilibrium_with": ["solid ZnP₂ from the Materials Project"]}}, "ground_state": {"method": "r²SCAN", "program": "our DFT code", "energy_above_hull_meV_per_atom": 0, "magnetic_order": "none"}, "notes_on_the_results": {"notes": ["Charges from +2 to −2 were calculated, in a supercell of 96 atoms whose images lie 10.8 Å apart. There, at one mean-value k-point, away from Γ, VASP relaxed 16 defect structures with PBEsol, and then, with r²SCAN, the best at each charge that the defect held. A relaxation stops, often at its first step in the second functional, once it is predicted to gain under 4 meV more in the first or 8 meV in the second, and that gain is counted. One that runs out of steps may have up to 50 meV left. The size correction (after Kumagai and Oba) uses a static permittivity of 11.2 to 12.0 by axis. Of two sites it is on the one that is lowest at a charge of 0, by 0.02 eV in PBEsol. Its other charges were started only there, and on another site its levels may differ.", "Aligned by the mean electrostatic potential, HSE06's valence-band top lies 0.19 eV below r²SCAN's, and its conduction-band bottom 0.21 eV above r²SCAN's, whose gap is 1.33 eV with the supercell's settings. Unless it is said below, a deep level stays put while those edges move, so its depth changes by that edge's shift.", "The defect is neutral at every Fermi level, with no level in the gap.", "At a charge of 0, it has 2 As at 2.31 to 2.36 Å and 2 Zn at 2.39 Å, where As had 2 As at 2.40 to 2.45 Å and 2 Zn at 2.47 Å.", "Another form of this crystal is 4 meV per atom lower, so this one may be unstable to a distortion that this supercell can't hold."], "on_the_method": {"known_error": "This sort of defect wasn't checked systematically, but donors' levels deeper than 0.1 eV were 0.4 eV from measured ones on average, and anion vacancies' 0.6 eV; formation energies were 0.5 eV off for Schottky and Frenkel pairs, nearly all in halides, and a like calculation of neutral oxygen vacancies was 0.8 eV off."}}, "run_times": {"this_property": ["Our DFT code, r²SCAN single point (24 atoms, 18 k-points): 18 s on 4 vCPUs (AMD EPYC).", "Our DFT code, HSE06 single point with band energies (24 atoms, 36 k-points, bands at 2 k-points): 3.9 min on 32 vCPUs (AMD EPYC).", "Our DFT code, r²SCAN single point with band energies (24 atoms, 36 k-points, bands at 4 k-points): 36 s on 4 vCPUs (AMD EPYC).", "Our DFT code, r²SCAN DFPT Γ-point phonons, permittivity and Born charges with their ground state (24 atoms, 50 k-points, 144-point k-mesh for the density and further k-points of its own for the field's response): 5.0 min on 16 vCPUs (AMD EPYC).", "pydefect, finite-size charge corrections, 12 runs: 2 to 3 s each on 4 vCPUs (AMD EPYC), summing to 29 s.", "Its runs, timed or not, include those on the perfect crystal, and any on an element, but not those behind its hull of competing phases."]}}